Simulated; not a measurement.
{"formula": "LiLaTe2", "space_group": "Pmmn", "property": "effective masses", "method": {"name": "r²SCAN+rVV10 without spin–orbit coupling or phonons, as the bare bands' conductivity masses, averaged over each edge's carriers at 300 K", "program": "The DFT code and BoltzTraP2 26.3.1", "known_error": "In our tests against HSE06 with spin–orbit coupling, r²SCAN's mean masses were 8% off for the electrons of 12 semiconductors and 13% off for the holes of nine, which were mostly too light."}, "notes": ["A carrier's mass is the harmonic mean over directions.", "The distance to the next band is the least at one k-point, among the states within 0.1 eV of the edge.", "Spin–orbit coupling on its heavy atoms can change the masses markedly.", "Coordinates of k are in the reciprocal axes of the conventional cell.", "The remaining notes are on the crystal's structure and ground state.", "Without spin–orbit coupling, a narrow gap in r²SCAN+rVV10 of a compound of Sb, Te, Hg or Tl can be too wide as well as too narrow."], "structure": {"origin_choice": 2, "cell": {"a": 4.32, "b": 4.721, "c": 12.139}, "sites": [["Li", "2a", 0.25, 0.25, 0.014], ["La", "2a", 0.25, 0.25, 0.6707], ["Te", "2a", 0.25, 0.25, 0.3978], ["Te", "2b", 0.25, 0.75, 0.1306]], "relaxed_in": "r²SCAN+rVV10", "starting_structure": "a calculated one from the Alexandria database"}, "values": {"electron_mass_mₑ": 0.49, "electron_masses_by_direction_mₑ": {"along a": 0.38, "along b": 0.45, "along c": 0.78}, "electron_density_of_states_mass_mₑ": 0.49, "effective_density_of_conduction_states_at_300_K_per_cm3": 8.5e+18, "conduction_bottom_at": "zone-boundary point k = (0, 0, 0.5)", "distance_to_the_next_conduction_band_eV": 0.12, "hole_mass_mₑ": 0.8, "hole_masses_by_direction_mₑ": {"along b": 0.67, "along c": 0.74, "along a": 1.1}, "hole_density_of_states_mass_mₑ": 2.1, "effective_density_of_valence_states_at_300_K_per_cm3": 7.8e+19, "valence_top_at": "near k = (0.2, 0.12, 0.5)", "distance_to_the_next_valence_band_eV": 0.24}, "ground_state": {"method": "r²SCAN+rVV10", "program": "dft", "energy_above_hull_meV_per_atom": 24, "magnetic_order": "none"}, "run_times": {"this_property": ["r²SCAN+rVV10 single point with band energies, 2 runs (8 atoms, 100 k-points): 17 s (bands at 54 k-points) and 25 s (bands at 1 k-point) on 4 vCPUs (Intel Xeon).", "r²SCAN+rVV10 single point with band energies, 5 runs (8 atoms, 100 k-points): from 6 s (bands at 249 k-points) to 17 s (bands at 320 k-points) on 16 vCPUs, summing to 53 s.", "BoltzTraP2, band interpolation and Boltzmann transport (8 atoms, 5 bands, 750 irreducible k-points): 19 s on 4 vCPUs (Intel Xeon).", "Together these used 18 vCPU-minutes."]}}